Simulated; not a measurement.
{"material": "amorphous SiO₂/largely crystalline HfO₂ with an oxide layer of 75% Ca and 25% Li", "family": "dipole layers between amorphous silica and largely crystalline hafnia", "design": {"dopant": "Ca", "codopant": "Li", "share": 25}, "added_cations_1e14_per_cm2": {"Ca": 5.44, "Li": 1.81}, "method": "Learned potentials made this structure. NEP89 quenched the two films, and PET-MAD relaxed them, and then, with every mass set to 25 u, melted the middle of the stack at 5000 K, held it at 3200 K for 4.5 ps, cooled it to 1400 K in 9 ps and then to 100 K, and relaxed it. r²SCAN at 500 eV (PAW, Γ point, dipole correction) then relaxed it for up to 12 steps, towards 0.12 eV/Å. Atoms tagged 0 stayed where the potentials put them, and those tagged 2 moved as one body. The undoped stacks' and crystalline oxides' values were calculated beforehand in the DFT code, with the same PAW files. A threshold shift is the vacuum step of a blank, which is the same stack with a layer of HfO₂, less this stack's.", "check_against_measurements": "This method missed its check: for six elements, differences between mean shifts were 0.32 V off, where 0.25 was allowed and predicting no change gives 0.44. That supports a large change's direction, and not its size. The other quantities are unchecked. No measured shift was compared for Ca. No measured shift was compared for Li.", "limits": "There is no silicon channel, gate metal or fixed charge, and the layer was put at the interface by hand. The potentials have no explicit long-range electrostatics. PET-MAD's energies favour large dipoles more than r²SCAN's do, so it probably exaggerates differences between layers. The slab's free faces can set its gap. The melt's height is fixed by an assumed volume for each oxide, which the added thickness mostly repeats.", "note": "This is one small glass. Its step scatters from glass to glass by 0.6 to 1.2 V, depending on the layer, so only the mean of many is a prediction. A state's shares are as the DFT code divides it among the atoms, and another division would give other shares.", "zero_of_the_shifts": "The blank only adds HfO₂ to HfO₂, which should shift nothing, yet its vacuum step lies 0.26 ± 0.05 V from that of the stack with no layer, for an unknown cause. So the zero of these shifts is unsure by about that much, and those from the blank were mostly more negative than the measured ones.", "threshold_shift_of_all_cells_V": {"mean": -0.834, "standard_error": 0.082, "cells": 124, "mean_from_the_stack_with_no_layer": -0.563}, "r2SCAN": {"vacuum_step_hafnia_less_silica_eV": -0.659, "slab_gap_eV": 4.449, "highest_filled_state_shares": {"Si": 0.03, "O": 0.95, "Hf": 0.0, "Ca": 0.02, "Li": 0.0}, "lowest_empty_state_shares": {"Si": 0.0, "O": 0.42, "Hf": 0.57, "Ca": 0.01, "Li": 0.0}, "threshold_shift_V": -0.867, "largest_force_left_eV_per_angstrom": 0.069, "dopants": {"Ca": {"effective_coordination_number": 4.62, "oxygen_bond_angstrom": 2.346, "share_of_its_oxygens_on_Si": 0.48, "share_of_its_oxygens_on_Hf": 0.61}, "Li": {"effective_coordination_number": 3.31, "oxygen_bond_angstrom": 1.999, "share_of_its_oxygens_on_Si": 0.88, "share_of_its_oxygens_on_Hf": 0.12}}, "Si_O_Si_bridges": 41, "oxygens_on_one_Si": 14, "O_O_bonds": 0}, "structure_from_the_learned_potentials": {"cell_angstrom": [10.5, 10.5, 28.0], "elements": "Si Si O O Si O Si O Si Si O O O O O O Si O O Si O O Si O O O O O Si O O O O Si O O Si Si O O Si O Si Si O O Si Si O O O O O O Si O O O O O O O Si O O Si O Si Si O O Si O O O Hf Hf O Hf Hf O Hf Hf O O O O O O Hf O O O O O O O O O Hf Hf O O O Hf Hf O O O Hf O O O O Hf O Hf O O Hf Hf O Hf Hf Hf Hf O O O O O Hf O Hf O O O O O Hf O O O Hf Ca Li O O Ca O Li Ca Ca O O O Ca Ca O", "tags": "101011110001111000100001101100000001100111100011101010011100011000010001112212221112122122111221222121121112122221211122121121211122221121211122111111111111111", "positions_angstrom": [[10.185, 5.078, 10.896], [3.743, 7.962, 6.085], [9.788, 8.939, 10.498], [6.683, 7.696, 7.98], [9.521, 6.984, 14.249], [1.314, 7.882, 9.409], [6.292, 8.515, 11.061], [2.69, 5.6, 9.114], [7.82, 4.75, 7.138], [2.595, 2.684, 7.414], [5.491, 1.182, 6.251], [5.309, 0.623, 17.077], [4.287, 3.53, 12.977], [5.175, 8.645, 12.177], [6.354, 9.695, 9.959], [7.615, 5.301, 8.656], [2.109, 6.927, 8.394], [10.08, 1.79, 8.25], [6.317, 7.018, 10.356], [6.416, 6.373, 8.864], [4.412, 10.348, 8.213], [3.906, 3.559, 7.733], [4.159, 0.345, 6.677], [10.07, 7.828, 12.923], [7.949, 3.72, 14.236], [9.396, 4.462, 6.974], [5.708, 3.553, 16.927], [4.403, 0.806, 10.672], [6.806, 7.455, 6.368], [1.114, 6.364, 7.262], [6.284, 1.548, 8.747], [2.072, 2.208, 8.85], [2.573, 7.153, 5.232], [4.028, 4.717, 8.854], [5.128, 5.672, 8.201], [0.089, 3.79, 9.94], [10.17, 7.814, 9.42], [6.64, 1.864, 7.182], [7.368, 5.939, 6.112], [0.138, 5.99, 14.803], [0.647, 0.769, 12.33], [8.928, 4.615, 11.826], [9.287, 8.969, 12.024], [9.496, 8.738, 6.44], [3.752, 9.564, 5.784], [1.523, 3.654, 6.741], [4.318, 0.881, 15.764], [0.52, 2.316, 9.455], [4.561, 4.239, 10.336], [0.493, 5.216, 5.045], [6.377, 4.901, 12.287], [6.892, 3.44, 6.905], [0.574, 2.01, 13.356], [9.544, 8.254, 8.001], [1.056, 6.641, 5.67], [9.761, 6.342, 9.936], [9.739, 10.414, 12.604], [0.61, 1.333, 10.739], [3.296, 7.754, 7.649], [2.926, 1.389, 6.523], [8.011, 1.134, 6.784], [1.993, 10.381, 12.32], [4.777, 4.719, 11.932], [10.473, 7.84, 5.487], [5.292, 7.533, 5.752], [9.605, 1.288, 6.756], [10.063, 10.273, 6.375], [5.351, 0.396, 9.463], [0.107, 3.94, 6.037], [7.954, 8.522, 5.898], [10.096, 2.412, 5.648], [7.822, 4.754, 13.017], [0.385, 2.198, 19.214], [0.536, 9.178, 19.329], [1.871, 3.982, 21.138], [8.59, 0.481, 22.52], [4.431, 3.743, 15.063], [4.589, 7.486, 20.945], [3.344, 0.483, 22.53], [6.004, 2.232, 21.42], [3.378, 5.036, 17.416], [9.866, 0.255, 18.723], [9.893, 4.152, 18.645], [9.841, 3.985, 20.934], [0.852, 7.25, 17.208], [9.84, 0.484, 20.938], [4.64, 2.236, 22.896], [5.617, 9.416, 19.31], [4.589, 0.486, 20.942], [0.757, 5.733, 21.42], [5.309, 5.626, 15.191], [0.794, 3.922, 17.154], [8.84, 8.987, 17.983], [9.838, 7.484, 20.935], [1.87, 7.485, 21.14], [3.627, 10.031, 15.243], [9.888, 2.235, 22.894], [7.448, 9.234, 22.944], [7.447, 5.729, 22.949], [7.612, 9.08, 16.297], [6.004, 9.233, 21.422], [2.683, 0.21, 18.081], [5.131, 1.706, 14.637], [2.197, 2.233, 22.955], [5.193, 7.564, 18.764], [7.076, 1.922, 17.449], [8.545, 3.285, 17.2], [2.198, 9.234, 22.955], [0.574, 5.668, 19.358], [3.342, 7.483, 22.532], [7.119, 0.483, 21.128], [4.59, 3.99, 20.944], [1.869, 0.483, 21.142], [8.134, 1.107, 18.827], [0.757, 2.232, 21.424], [5.786, 2.241, 19.207], [4.704, 7.481, 15.657], [2.569, 4.393, 14.864], [9.889, 9.229, 22.894], [8.593, 7.479, 22.521], [4.59, 4.021, 18.632], [7.446, 2.23, 22.943], [1.763, 2.077, 17.61], [4.372, 0.654, 18.925], [0.756, 9.232, 21.423], [10.063, 7.389, 18.689], [7.12, 3.983, 21.13], [5.677, 5.656, 19.275], [3.257, 2.505, 18.952], [7.858, 0.578, 16.083], [7.116, 7.481, 21.136], [3.342, 3.983, 22.531], [9.888, 5.73, 22.891], [8.592, 3.98, 22.519], [8.838, 5.818, 18.116], [0.318, 0.773, 16.96], [4.639, 5.734, 22.906], [6.419, 7.5, 17.173], [2.196, 5.734, 22.951], [1.761, 5.686, 16.222], [3.822, 7.928, 17.465], [3.256, 2.121, 16.148], [4.641, 9.235, 22.901], [6.002, 5.73, 21.427], [1.948, 3.79, 12.843], [2.582, 0.509, 10.394], [2.763, 7.21, 15.099], [8.107, 6.241, 13.787], [1.956, 9.149, 16.651], [6.135, 8.666, 14.928], [6.653, 7.731, 13.407], [4.286, 0.124, 12.852], [2.162, 7.193, 12.745], [3.82, 5.946, 12.241], [0.932, 5.465, 11.811], [7.702, 8.629, 12.004], [7.419, 5.177, 16.332], [9.399, 2.113, 15.052], [8.986, 8.109, 15.288]]}, "structure_after_r2SCAN": {"cell_angstrom": [10.5, 10.5, 28.0], "elements": "Si Si O O Si O Si O Si Si O O O O O O Si O O Si O O Si O O O O O Si O O O O Si O O Si Si O O Si O Si Si O O Si Si O O O O O O Si O O O O O O O Si O O Si O Si Si O O Si O O O Hf Hf O Hf Hf O Hf Hf O O O O O O Hf O O O O O O O O O Hf Hf O O O Hf Hf O O O Hf O O O O Hf O Hf O O Hf Hf O Hf Hf Hf Hf O O O O O Hf O Hf O O O O O Hf O O O Hf Ca Li O O Ca O Li Ca Ca O O O Ca Ca O", "tags": "101011110001111000100001101100000001100111100011101010011100011000010001112212221112122122111221222121121112122221211122121121211122221121211122111111111111111", "positions_angstrom": [[10.131, 5.066, 10.827], [3.743, 7.962, 6.085], [9.716, 8.913, 10.472], [6.683, 7.696, 7.98], [9.35, 6.88, 14.111], [1.301, 7.867, 9.423], [6.247, 8.52, 10.999], [2.692, 5.605, 9.112], [7.82, 4.75, 7.138], [2.595, 2.684, 7.414], [5.491, 1.182, 6.251], [5.075, 0.449, 16.844], [4.14, 3.473, 12.851], [5.041, 8.597, 12.014], [6.352, 9.711, 9.919], [7.615, 5.301, 8.656], [2.109, 6.927, 8.394], [10.08, 1.79, 8.25], [6.336, 7.01, 10.345], [6.416, 6.373, 8.864], [4.412, 10.348, 8.213], [3.906, 3.559, 7.733], [4.159, 0.345, 6.677], [9.973, 7.762, 12.846], [7.86, 3.616, 14.074], [9.396, 4.462, 6.974], [5.471, 3.402, 16.704], [4.365, 0.82, 10.634], [6.806, 7.455, 6.368], [1.114, 6.364, 7.262], [6.284, 1.548, 8.747], [2.072, 2.208, 8.85], [2.573, 7.153, 5.232], [4.028, 4.717, 8.854], [5.128, 5.672, 8.201], [0.116, 3.79, 9.896], [10.153, 7.8, 9.411], [6.64, 1.864, 7.182], [7.368, 5.939, 6.112], [-0.123, 5.81, 14.674], [0.602, 0.684, 12.279], [8.86, 4.538, 11.686], [9.201, 8.937, 11.992], [9.496, 8.738, 6.44], [3.752, 9.564, 5.784], [1.523, 3.654, 6.741], [4.075, 0.734, 15.553], [0.523, 2.309, 9.442], [4.51, 4.147, 10.287], [0.493, 5.216, 5.045], [6.301, 4.772, 12.147], [6.892, 3.44, 6.905], [0.561, 1.906, 13.316], [9.544, 8.254, 8.001], [1.056, 6.641, 5.67], [9.723, 6.322, 9.864], [9.672, 10.376, 12.566], [0.583, 1.326, 10.717], [3.296, 7.754, 7.649], [2.926, 1.389, 6.523], [8.011, 1.134, 6.784], [1.911, 10.25, 12.19], [4.698, 4.656, 11.86], [10.473, 7.84, 5.487], [5.292, 7.533, 5.752], [9.605, 1.288, 6.756], [10.063, 10.273, 6.375], [5.34, 0.409, 9.453], [0.107, 3.94, 6.037], [7.954, 8.522, 5.898], [10.096, 2.412, 5.648], [7.74, 4.652, 12.869], [0.123, 2.035, 18.961], [0.273, 9.018, 19.059], [1.585, 3.804, 20.868], [8.305, 0.303, 22.25], [4.182, 3.624, 14.928], [4.304, 7.309, 20.674], [3.058, 0.305, 22.259], [5.719, 2.055, 21.149], [3.123, 4.799, 17.168], [9.593, 0.094, 18.469], [9.629, 3.992, 18.392], [9.556, 3.807, 20.663], [0.605, 7.11, 16.97], [9.555, 0.306, 20.667], [4.354, 2.059, 22.626], [5.33, 9.241, 19.045], [4.304, 0.309, 20.671], [0.472, 5.555, 21.149], [5.068, 5.507, 15.004], [0.522, 3.75, 16.887], [8.556, 8.84, 17.769], [9.553, 7.306, 20.664], [1.584, 7.307, 20.869], [3.429, 9.868, 15.014], [9.602, 2.058, 22.624], [7.162, 9.056, 22.673], [7.162, 5.551, 22.678], [7.363, 8.959, 16.072], [5.719, 9.055, 21.151], [2.428, 0.047, 17.794], [4.909, 1.574, 14.453], [1.912, 2.056, 22.685], [4.923, 7.391, 18.505], [6.83, 1.769, 17.195], [8.282, 3.15, 16.981], [1.913, 9.056, 22.684], [0.315, 5.5, 19.086], [3.057, 7.306, 22.261], [6.834, 0.305, 20.858], [4.304, 3.813, 20.674], [1.584, 0.306, 20.871], [7.873, 0.969, 18.581], [0.471, 2.055, 21.153], [5.515, 2.066, 18.949], [4.463, 7.369, 15.414], [2.334, 4.269, 14.648], [9.603, 9.052, 22.624], [8.308, 7.302, 22.25], [4.339, 3.833, 18.414], [7.161, 2.053, 22.672], [1.506, 1.922, 17.373], [4.105, 0.477, 18.668], [0.47, 9.055, 21.152], [9.801, 7.232, 18.435], [6.834, 3.805, 20.859], [5.407, 5.48, 19.009], [2.988, 2.317, 18.719], [7.63, 0.446, 15.841], [6.831, 7.303, 20.866], [3.057, 3.805, 22.26], [9.603, 5.553, 22.621], [8.307, 3.803, 22.248], [8.576, 5.671, 17.878], [0.048, 0.635, 16.707], [4.354, 5.556, 22.635], [6.163, 7.377, 16.931], [1.911, 5.556, 22.68], [1.514, 5.535, 16.005], [3.541, 7.727, 17.218], [3.008, 1.962, 15.926], [4.356, 9.058, 22.63], [5.717, 5.553, 21.157], [1.821, 3.695, 12.63], [2.555, 0.465, 10.348], [2.52, 7.08, 14.858], [7.951, 6.161, 13.589], [1.69, 8.988, 16.382], [5.924, 8.531, 14.687], [6.465, 7.519, 13.232], [4.214, 0.039, 12.749], [2.125, 7.213, 12.516], [3.811, 5.942, 12.116], [0.851, 5.478, 11.757], [7.609, 8.642, 11.991], [7.171, 5.052, 16.137], [9.284, 2.01, 14.933], [8.79, 8.008, 15.129]]}, "run_times": ["melt and quench of 2 cells with the learned potential PET-MAD, 64 runs (159 atoms): 1,928 to 5,851 s each on 4 vCPUs (AMD EPYC, Intel Xeon).", "r²SCAN relaxation, 124 runs (159 atoms): 124 to 1,254 s each on 16 vCPUs (AMD EPYC, Intel Xeon).", "HSE06 single point, 4 runs (159 atoms): 362 to 1,818 s each on 16 vCPUs (AMD EPYC, Intel Xeon)."]}